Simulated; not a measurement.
{"formula": "Fe4Pd15Cu", "space_group": "P4/mmm", "property": "Bader charges", "method": {"name": "r²SCAN, with Bader's analysis of the density", "program": "our DFT code", "known_error": "In our tests on over 100 crystals, our DFT code's and VASP's mean charges of an element differed by 0.01 e in the median, and by about 0.3 e at most, in perchlorates, where our DFT code's match a calculation with all the electrons."}, "notes": ["Sites are numbered by element in the order of the structure's list, and are given only where an element's atoms differ by 0.05 e or more.", "A Bader charge is not an oxidation state: in a salt it's usually smaller, and in an alloy it also counts how the atoms share the space.", "Our own script averages the atoms' charges, and gives any maximum of the density on a bond between two like atoms of a non-metal or metalloid to those atoms.", "Electrons between the atoms, as in an electride, count as an atom's unless the density has a maximum there.", "The remaining notes are on the crystal's structure and ground state.", "r²SCAN puts the magnetic metals Cr, Fe and Co too low in energy beside many of their compounds, so one that has been made can seem unstable, most of all where that element is among its competing phases.", "r²SCAN can give a metal moments that are too large, or that the real one lacks, and can choose the wrong order."], "structure": {"cell": {"a": 3.858, "c": 19.266}, "sites": [["Fe", "2g", 0, 0, 0.1969], ["Fe", "2g", 0, 0, 0.3996], ["Pd", "1c", 0.5, 0.5, 0], ["Pd", "2e", 0, 0.5, 0.5], ["Pd", "2h", 0.5, 0.5, 0.2003], ["Pd", "2h", 0.5, 0.5, 0.3999], ["Pd", "4i", 0, 0.5, 0.1008], ["Pd", "4i", 0, 0.5, 0.2999], ["Cu", "1a", 0, 0, 0]], "relaxed_in": "r²SCAN", "starting_structure": "a calculated one from the Alexandria database"}, "values": {"mean_charges_e": {"Fe": 0.85, "Pd": -0.25, "Cu": 0.28}, "charges_of_unlike_sites_e": {"Pd1": -0.14, "Pd2": -0.28, "Pd3": -0.26, "Pd4": -0.28, "Pd5": -0.2, "Pd6": -0.27}, "mean_basin_volumes_Å3": {"Fe": 10.7, "Pd": 15.5, "Cu": 11.5}}, "ground_state": {"method": "r²SCAN", "program": "our DFT code", "energy_above_hull_meV_per_atom": 18, "magnetic_order": "ferromagnetic"}, "run_times": {"this_property": ["Our DFT code, r²SCAN single point with Bader charges (20 atoms, 784 k-points, spin-polarised): 4.6 min on 16 vCPUs (Intel Xeon)."]}}